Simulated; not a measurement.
{"formula": "Nd10OSe14", "space_group": "I4_1/acd", "property": "formation and cohesive energy", "units": {"formation energy": "eV per atom"}, "notes": ["These energies are for 0 K, without zero-point motion, and without spin–orbit coupling unless their method names it.", "The starting structure is a measured one from the Crystallography Open Database, with 100 atoms in the primitive cell.", "Our PAW files hold the 4f electrons of Nd in the core, as those of a trivalent ion, so its 4f moments and levels are left out unless a method treats that shell by name.", "A method without structure_from relaxed the crystal itself. Its time sums all of its runs on this crystal, with any search of magnetic orders. A method with structure_from starts from that ground state, whose runs its time leaves out, and so does one with relaxed_again_from, which then relaxes the crystal by its own method. Runs on elements and free atoms, which many crystals share, are mostly left out too. Machines differ, so like runs' times can differ severalfold. K-points are counted before symmetry."], "calculated": {"the local density approximation": [{"method": "LDA", "program": "our DFT code", "notes": ["Its PAW files were made for PBE, and in tests two programs' LDA formation energies typically differed by 0.01 eV per atom, and by 0.02 in oxides."], "values": {"formation energy": -2.052}, "vCPU_hours": 7.0, "longest_run": "Our DFT code, LDA single point with band energies (100 atoms, 2×2×2 k-mesh, bands at 25 k-points): 8.3 min on 16 vCPUs (AMD EPYC)"}], "GGAs": [{"method": "BLYP", "program": "our DFT code", "values": {"formation energy": -2.001}, "vCPU_hours": 6.4, "longest_run": "Our DFT code, BLYP relaxation (100 atoms, 4 k-points, 8 steps): 7.9 min on 16 vCPUs (AMD EPYC)"}, {"method": "PBE", "program": "VASP 6.6.1", "values": {"formation energy": -1.991}}, {"method": "PBE", "program": "our DFT code", "values": {"formation energy": -1.988}, "vCPU_hours": 5.9, "longest_run": "Our DFT code, PBE relaxation (100 atoms, 4 k-points, 5 steps): 8.4 min on 16 vCPUs (Intel Xeon)"}, {"method": "PBEsol", "program": "our DFT code", "values": {"formation energy": -2.019}, "vCPU_hours": 10, "longest_run": "Our DFT code, PBEsol single point with band energies (100 atoms, 2×2×2 k-mesh, bands at 25 k-points): 19 min on 16 vCPUs (Intel Xeon)"}, {"method": "PBEsol", "program": "VASP 6.6.1", "values": {"formation energy": -2.021}}, {"method": "revPBE", "program": "our DFT code", "values": {"formation energy": -1.919}, "vCPU_hours": 6.3, "longest_run": "Our DFT code, revPBE single point with band energies (100 atoms, 4 k-points, bands at 25 k-points): 7.7 min on 16 vCPUs (AMD EPYC)"}, {"method": "RPBE", "program": "our DFT code", "values": {"formation energy": -1.901}, "vCPU_hours": 11, "longest_run": "Our DFT code, RPBE single point with band energies (100 atoms, 4 k-points, bands at 25 k-points): 18 min on 16 vCPUs (Intel Xeon)"}], "GGAs with dispersion forces": [{"method": "BEEF-vdW", "program": "VASP 6.6.1", "values": {"formation energy": -1.995}}, {"method": "optB86b-vdW", "program": "VASP 6.6.1", "values": {"formation energy": -2.066}}, {"method": "optB88-vdW", "program": "VASP 6.6.1", "values": {"formation energy": -2.093}}, {"method": "PBE+D3", "program": "our DFT code", "values": {"formation energy": -2.044}, "vCPU_hours": 7.6, "longest_run": "Our DFT code, PBE+D3 relaxation (100 atoms, 4 k-points, 6 steps): 12 min on 16 vCPUs (Intel Xeon)"}, {"method": "rev-vdW-DF2", "program": "VASP 6.6.1", "values": {"formation energy": -2.058}}, {"method": "revPBE+D3", "program": "our DFT code", "values": {"formation energy": -2.056}, "vCPU_hours": 6.4, "longest_run": "Our DFT code, revPBE+D3 single point with band energies (100 atoms, 2×2×2 k-mesh, bands at 25 k-points): 8.7 min on 16 vCPUs (AMD EPYC)"}, {"method": "rVV10", "program": "VASP 6.6.1", "values": {"formation energy": -1.996}}, {"method": "vdW-DF-cx", "program": "VASP 6.6.1", "values": {"formation energy": -2.062}}, {"method": "vdW-DF2", "program": "VASP 6.6.1", "values": {"formation energy": -2.045}}, {"method": "vdW-DF3-opt2", "program": "VASP 6.6.1", "values": {"formation energy": -2.062}}], "meta-GGAs": [{"method": "LAK", "program": "VASP 6.6.1", "values": {"formation energy": -2.193}}, {"method": "MS2", "program": "VASP 6.6.1", "values": {"formation energy": -2.102}}, {"method": "revTPSS", "program": "VASP 6.6.1", "notes": ["In our tests this functional took one or more elements, which it isn't run on, to energies that seem too low by over 0.1 eV per atom. A compound could do the same."], "values": {"formation energy": -2.117}}, {"method": "r²SCAN", "program": "our DFT code", "values": {"formation energy": -2.3}, "vCPU_hours": 1.8, "longest_run": "Our DFT code, r²SCAN single point with band energies (100 atoms, 4 k-points, bands at 25 k-points): 1.9 min on 16 vCPUs (AMD EPYC)"}, {"method": "r²SCAN", "program": "VASP 6.6.1", "values": {"formation energy": -2.302}}, {"method": "r²SCAN+D3", "program": "our DFT code", "values": {"formation energy": -2.332}, "vCPU_hours": 2.0, "longest_run": "Our DFT code, r²SCAN+D3 single point with band energies (100 atoms, 4 k-points, bands at 25 k-points): 3.1 min on 16 vCPUs (AMD EPYC)"}, {"method": "r²SCAN+D4", "program": "our DFT code", "values": {"formation energy": -2.322}, "vCPU_hours": 2.3, "longest_run": "Our DFT code, r²SCAN+D4 single point (100 atoms, 4 k-points, spin-polarised): 3.5 min on 16 vCPUs (Intel Xeon)"}, {"method": "r²SCAN+rVV10", "program": "our DFT code", "values": {"formation energy": -2.323}, "vCPU_hours": 2.0, "longest_run": "Our DFT code, r²SCAN+rVV10 single point with band energies (100 atoms, 4 k-points, bands at 25 k-points): 3.1 min on 16 vCPUs (AMD EPYC)"}, {"method": "SCAN", "program": "VASP 6.6.1", "values": {"formation energy": -2.25}}], "hybrid functionals": [{"method": "B3LYP", "program": "our DFT code", "values": {"formation energy": -2.255}, "vCPU_hours": 40, "longest_run": "Our DFT code, B3LYP relaxation (100 atoms, 1 k-point, 8 steps): 69 min on 32 vCPUs (Intel Xeon)"}, {"method": "HSE06", "program": "our DFT code", "values": {"formation energy": -2.25}, "vCPU_hours": 46, "longest_run": "Our DFT code, HSE06 relaxation (100 atoms, 1 k-point, 4 steps): 72 min on 32 vCPUs (Intel Xeon)"}, {"method": "HSE06+D3", "program": "our DFT code", "values": {"formation energy": -2.346}, "vCPU_hours": 34, "longest_run": "Our DFT code, HSE06+D3 relaxation (100 atoms, 1 k-point, 7 steps): 49 min on 32 vCPUs (AMD EPYC)"}, {"method": "HSEsol", "program": "our DFT code", "values": {"formation energy": -2.289}, "vCPU_hours": 44, "longest_run": "Our DFT code, HSEsol relaxation (100 atoms, 1 k-point, 7 steps): 69 min on 32 vCPUs (Intel Xeon)"}, {"method": "PBE0", "program": "our DFT code", "values": {"formation energy": -2.281}, "vCPU_hours": 34, "longest_run": "Our DFT code, PBE0 relaxation (100 atoms, 1 k-point, 4 steps): 33 min on 32 vCPUs (Intel Xeon)"}, {"method": "r²SCAN0", "program": "our DFT code", "values": {"formation energy": -2.479}, "vCPU_hours": 28, "longest_run": "Our DFT code, r²SCAN0 relaxation (100 atoms, 1 k-point, 4 steps): 33 min on 32 vCPUs (Intel Xeon)"}, {"method": "r²SCANh", "program": "our DFT code", "values": {"formation energy": -2.375}, "vCPU_hours": 31, "longest_run": "Our DFT code, r²SCANh relaxation (100 atoms, 1 k-point, 4 steps): 46 min on 32 vCPUs (Intel Xeon)"}]}, "without_a_value": [{"methods": ["HSE06 in VASP"], "why": "Our set-up doesn't run it."}, {"methods": ["AM05 in VASP"], "why": "It ran, and gave no value of this that we count. Its report says: Elemental O couldn't be calculated in AM05, so there is no formation energy."}, {"methods": ["r²SCAN in ABINIT"]}, {"methods": ["r²SCAN-L in VASP"], "why": "Our set-up doesn't run it."}, {"methods": ["OFR2 in VASP"], "why": "Our set-up doesn't run it."}]}